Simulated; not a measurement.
{"formula": "BaCaAuBi", "space_group": "F-43m", "property": "electronic permittivity and Born charges", "method": {"name": "HSE06 perturbation theory, with the ions held, on the structure from r²SCAN+rVV10", "program": "dft", "known_error": "In our tests of HSE06 on 19 crystals without moments, the electronic permittivity was typically 2% from the measured one, and at worst 35% too low."}, "notes": ["The indices and the reflectance, at normal incidence, hold well below the gap and above the vibrations, and the polarisability is by Clausius and Mossotti's relation.", "The structure's stability wasn't tested in HSE06.", "The values leave out spin–orbit coupling.", "The remaining notes are on the crystal's structure and ground state.", "Without spin–orbit coupling, the gap in r²SCAN+rVV10 of a compound of Pb, Bi or Po can be far wider than the real one, as it is in PbTe and Bi₂Te₃.", "With spin–orbit coupling a gap in r²SCAN+rVV10 is usually too narrow, so it needn't be nearer the real one than the gap without."], "caution": "Some of these results are doubtful; see the notes after them.", "values": {"electronic_permittivity": 22.7, "refractive_index": 4.77, "principal_refractive_indices": [4.766, 4.766, 4.766], "birefringence": 0.0, "reflectance_below_the_gap": 0.427, "electronic_polarisability_Å3_per_formula_unit": 26.3, "electronic_permittivity_tensor": [[22.7, 0, 0], [0, 22.7, 0], [0, 0, 22.7]], "born_charges_e": [{"site": "Ba", "mean": 2.83}, {"site": "Ca", "mean": 2.84}, {"site": "Au", "mean": -0.98}, {"site": "Bi", "mean": -4.68}]}, "structure": {"cell": {"a": 7.942}, "sites": [["Ba", "4a", 0, 0, 0], ["Ca", "4b", 0.5, 0.5, 0.5], ["Au", "4c", 0.25, 0.25, 0.25], ["Bi", "4d", 0.75, 0.75, 0.75]], "relaxed_in": "r²SCAN+rVV10", "starting_structure": "a calculated one from the Alexandria database"}, "ground_state": {"method": "r²SCAN+rVV10", "program": "dft", "energy_above_hull_meV_per_atom": 84, "magnetic_order": "none"}, "notes_on_the_results": {"notes": ["Where the gap without exact exchange is narrow or closed, as it is here, HSE06's electronic permittivity can be far off."]}, "run_times": {"this_property": ["HSE06 single point (4 atoms, 4×4×4 k-mesh): 15 s on 16 vCPUs (Intel Xeon).", "HSE06 DFPT permittivity and Born charges with their ground state (4 atoms, 4×4×4 k-mesh, 14×14×14 k-mesh for the field's response in a reduced basis, 20×20×20 k-mesh for the sum of the electric susceptibility, 3×3×3 k-mesh for the exact exchange in that response): 5.0 min on 16 vCPUs (Intel Xeon).", "Together these used 85 vCPU-minutes."]}}